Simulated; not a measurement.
{"formula": "CaBeP", "space_group": "P6_3/mmc", "property": "relaxed structure and formation energy", "method": {"name": "r²SCAN", "program": "dft", "known_error": "On compounds other than oxides and halides in our tests, it missed measured formation enthalpies by 0.06 eV per atom and volumes by 1.6% on average. Its competing phases and elements may have used any of our builds. Put on one zero, their energies agreed within 0.13 meV per atom in nine of ten, but about one magnetic run in fifty ended in another state."}, "notes": ["A learned potential took the relaxation's first steps, and DFT finished it. No distortion of lower symmetry was looked for, except any that an order of spins or orbitals brings, so the crystal may be unstable against one.", "The hull is built from a list of measured and predicted phases of these elements, in the same method. Most of those were relaxed by a learned potential and then loosely by DFT, which in a few left the potential's cell as it was.", "The states at the Fermi level are averaged over about 0.1 eV.", "The formation energy is relative to fcc Ca, hcp Be and black P (measured enthalpies usually start from red P or else from white P, which lies higher)."], "values": {"formation_energy_eV_per_atom": -0.865, "energy_above_hull_meV_per_atom": 93, "cohesive_energy_eV_per_atom": 3.95, "band_gap_eV": 0.0, "states_at_fermi_level_per_eV_per_atom": 0.38, "unenhanced_sommerfeld_coefficient_mJ_per_K2_per_mol_of_atoms": 0.89, "density_g_per_cm3": 2.61, "volume_Å3_per_atom": 16.99, "magnetic_order": "none", "dimensions_of_bonding": 3, "is_polar": false, "nearest_neighbours_Å": {"Be–P": 2.14, "Ca–Be": 3.03}, "neighbours": {"Ca": "6 Be at 3.03 Å, 6 P at 3.03 Å and 6 Ca at 3.71 Å [CaP₆ octahedron, angles 76 to 104°]", "Be": "3 P at 2.14 Å and 6 Ca at 3.03 Å [BeP₃ trigonal plane]", "P": "3 Be at 2.14 Å and 6 Ca at 3.03 Å [PBe₃Ca₆ tricapped trigonal prism]"}, "shortest_distances_of_other_pairs_Å": {"Be–Be": 3.71}, "lowest_mixture_of_other_formulas": [{"formula": "Ca2BeP2", "space_group": "Ibam", "share_of_atoms": 0.774, "formation_energy_eV_per_atom": -1.149, "structure_is_from": "our own calculations"}, {"formula": "CaBe13", "space_group": "Fm-3c", "share_of_atoms": 0.167, "formation_energy_eV_per_atom": -0.105, "structure_is_from": "the Materials Project"}, {"formula": "CaBe2P2", "space_group": "P-3m1", "share_of_atoms": 0.059, "formation_energy_eV_per_atom": -0.86, "structure_is_from": "the Materials Project"}], "energy_above_that_mixture_meV_per_atom": 93}, "structure": {"cell": {"a": 3.712, "c": 8.542}, "sites": [["Ca", "2a", 0, 0, 0], ["Be", "2c", "1/3", "2/3", 0.25], ["P", "2d", "1/3", "2/3", 0.75]], "relaxed_in": "r²SCAN", "before_relaxation": {"source": "a calculated one, made by putting other elements into a structure from the Materials Project or the Crystallography Open Database and relaxing it with the learned potential PET-OMat", "space_group": "P6_3/mmc", "cell": {"a": 3.715, "c": 8.563}, "sites": [["Ca", "2a", 0, 0, 0], ["Be", "2c", "1/3", "2/3", 0.25], ["P", "2d", "1/3", "2/3", 0.75]]}}, "notes_on_the_results": {"notes": ["Through its 6 P, Ca shares faces with 2 Ca, edges with 6 Ca and 6 Be, and corners with 12 Ca (Ca–P–Ca 139°) and 6 Be. Through its 3 P, Be shares edges with 6 Ca, and corners with 6 Ca and 6 Be (Be–P–Be 120°).", "Another structure of this formula, one from OQMD in space group P-6m2, lies 18 meV per atom below the crystal. That structure has a formation energy of −0.883 eV per atom and 17.0 Å³ per atom, and is listed with 3 atoms in its primitive cell. On its own mesh of k-points, that structure's gap is zero in r²SCAN.", "No lower state came from starting with parallel or opposed spins. The first, coarse run had moments, which died in the relaxation."]}, "run_times": {"relaxation_and_ground_state": ["r²SCAN single point, 9 runs: from 6 s (6 atoms, 108 k-points, spin-polarised) to 20 s (12 atoms, 200 k-points, spin-polarised, light settings) on 4 vCPUs (Intel Xeon), summing to 1.8 min.", "r²SCAN relaxation, 2 runs (6 atoms, 500 k-points, spin-polarised, 4 steps): 4 to 7 s each on 16 vCPUs.", "r²SCAN single point with band energies (6 atoms, 605 k-points, bands at 180 k-points): 11 s on 4 vCPUs (Intel Xeon).", "Together these used 11 vCPU-minutes."]}}